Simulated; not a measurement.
{"formula": "C24H38Br2NiO2P2", "space_group": "P-1", "property": "band gap", "method": {"name": "HSE06, without phonons or spin–orbit coupling, but for the values that name the coupling", "program": "dft", "known_error": ""}, "notes": ["If this gap lies between the filled and the empty d levels of Ni, HSE06 may overstate it, since in pyrite it sets such levels over 1 eV farther apart than GW does (Zhang and Jiang, 2021, Front. Chem. 9, 747972).", "Coordinates of k are in the reciprocal axes of the conventional cell."], "values": {"band_gap_eV": 3.6, "gap_type": "indirect", "valence_top_at": "zone-boundary point k = (0.5, 0, 0)", "conduction_bottom_at": "zone-boundary point k = (0, 0.5, 0)", "least_direct_gap_eV": 3.65, "least_direct_gap_at": "zone-boundary point k = (0.5, 0, 0)", "band_gap_with_spin_orbit_eV": 3.57}, "structure": {"cell": {"a": 8.089, "b": 8.588, "c": 10.797, "alpha": 108.75, "beta": 94.29, "gamma": 114.22}, "sites": [["Ni", "1a", 0, 0, 0], ["H", "2i", -0.0081, 0.852, 0.3406], ["H", "2i", 0.0941, 0.4135, 0.8826], ["H", "2i", 0.1099, 0.7222, 0.0785], ["H", "2i", 0.1263, 0.6538, 0.215], ["H", "2i", 0.1171, 0.7407, 0.4567], ["H", "2i", 0.1952, 0.7659, 0.8602], ["H", "2i", 0.2627, 0.159, 0.3881], ["H", "2i", 0.2789, 0.5452, 0.3965], ["H", "2i", 0.2774, 0.2244, 0.6405], ["H", "2i", 0.3211, 0.0643, 0.2379], ["H", "2i", 0.336, 0.9864, 0.3695], ["H", "2i", 0.341, 0.3444, 0.8966], ["H", "2i", 0.3632, 0.5763, 0.8015], ["H", "2i", 0.3823, 0.0811, 0.6446], ["H", "2i", 0.4058, 0.4669, 0.5714], ["H", "2i", 0.386, 0.6908, 0.0517], ["H", "2i", 0.441, 0.1669, 1.0096], ["H", "2i", 0.4961, 0.0673, 0.8576], ["H", "2i", 0.5151, 0.3243, 0.7207], ["C", "2i", 0.0474, 0.6996, 0.1613], ["C", "2i", 0.0541, 0.8776, 0.2578], ["C", "2i", 0.1507, 0.7665, 0.6616], ["C", "2i", 0.1747, 0.7058, 0.5315], ["C", "2i", 0.2168, 0.7197, 0.7596], ["C", "2i", 0.255, 0.0316, 0.317], ["C", "2i", 0.2655, 0.5972, 0.4989], ["C", "2i", 0.3087, 0.6116, 0.7256], ["C", "2i", 0.3347, 0.2108, 0.8381], ["C", "2i", 0.3334, 0.5503, 0.5961], ["C", "2i", 0.3777, 0.2088, 0.7023], ["C", "2i", 0.479, 0.1859, 0.9188], ["P", "2i", 0.0909, 0.0444, 0.8204], ["O", "2i", 0.0523, 0.8671, 0.6834], ["Br", "2i", 0.1982, 0.3065, 0.1273]], "relaxed_in": "r²SCAN+rVV10", "starting_structure": "a measured one from the Crystallography Open Database"}, "ground_state": {"method": "r²SCAN+rVV10", "program": "dft", "energy_above_hull_meV_per_atom": 111, "band_gap_eV": 1.95, "magnetic_order": "none"}, "notes_on_the_results": {"notes": ["The gap with spin–orbit coupling is HSE06's, less the 0.03 eV that the coupling takes from the gap in r²SCAN on this structure.", "The remaining notes are on the crystal's structure and ground state.", "Its volume ends 5% smaller than in the measured structure from which it began. The calculation leaves out thermal and zero-point expansion."]}, "run_times": {"this_property": ["HSE06 single point with band energies (69 atoms, 18 k-points, bands at 6 k-points): 57 s on 32 vCPUs (Intel Xeon).", "r²SCAN single point, 2 runs (69 atoms): 9 s (18 k-points) and 29 s (72 k-points) on 16 vCPUs (Intel Xeon).", "r²SCAN single point with band energies, 3 runs (69 atoms, 18 k-points): from 21 s (bands at 96 k-points) to 28 s (bands at 38 k-points) on 16 vCPUs, summing to 74 s.", "r²SCAN+SOC single point with band energies (69 atoms, 18 k-points, with a search for the band edges over many further k-points): 35 s on 16 vCPUs (Intel Xeon).", "Together these used 70 vCPU-minutes.", "Of these, the runs added for a study of the band edges with spin–orbit coupling (methods run: r²SCAN, r²SCAN+SOC) used 39 vCPU-minutes.", "A calculation may also rest on runs that weren't added for it."]}}